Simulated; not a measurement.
{"formula": "LaYbO3", "space_group": "Pnma", "property": "lattice thermal conductivity", "of": {"temperature_K": 300}, "method": {"name": "the phonons' Boltzmann equation with three-phonon, four-phonon and isotope scattering but none by spins, and wave-like tunnelling between branches, on forces from r²SCAN", "program": "The DFT code, phono3py 4.13 and FourPhonon 1.3, with our own scripts for the force constants", "known_error": "In our test of r²SCAN near 300 K on 7 crystals with such strongly damped phonons, it was typically a factor of 1.4 from the measured value, and mostly too low. None of those was a metal or a magnet, or held hydrogen."}, "notes": ["The crystal is taken as perfectly ordered, and any mixing of its elements on one kind of site, as in a solid solution, would usually lower the conductivity, and greatly if their masses differ widely.", "The conductivity is a mean over directions, for the perfect lattice as it is at 0 K, whether or not that survives to this temperature.", "The force constants were fitted to the forces in 70 randomly displaced supercells, with Born charges found by perturbation theory with PBEsol+U, on the crystal as relaxed in that, with a U of 5.4 eV on Yb.", "The forces are those of the ferromagnetic state that was calculated, at 0 K. Heat that the spins carry is left out, and so is their scattering of phonons. That scattering would lower the lattice's part, above all where the spins are disordered. In our test at 300 K, MnF₂, MnO and MnTe, and NiO and Fe₂O₃ with a U, came out at 0.7 to 1.4 times their measured conductivities, but Cr₂O₃ at 3.4 times.", "The strongest bonds set the cubic forces' share, which says little of a loosely held atom.", "The carriers' medians are weighted by the heat that each mode carries, and that of the free path needn't be the product of the other two. These medians follow whichever modes still carry the heat, so more scattering can raise them.", "Branches are counted from the lowest at each wavevector.", "The phonons' mesh has 315 wavevectors, and a listed mode's share of the heat is that of all its equivalent wavevectors together. The modes nearest Γ also stand for the longer waves that the mesh misses, so their shares, and those of the lowest frequencies, depend on the mesh.", "Tunnelling between branches is in the conductivity, and is left out of the shares of the heat and of the medians.", "An element's sites are numbered in the order in which the structure lists them.", "The heat capacity and the diffusivity too are the vibrations' alone.", "Wavevectors q are in the reciprocal axes of the conventional cell.", "The values leave out spin–orbit coupling.", "The remaining notes are on the crystal's structure and ground state.", "r²SCAN binds trivalent Yb too weakly, by about 0.6 eV for each Yb atom beyond its usual error, and divalent YbCl₂ by 0.4, in our tests against measurement. It also puts Yb's filled 4f levels too high, which narrows the gap of a compound of divalent Yb or closes it.", "Beside the open 4f shell of trivalent Ce, Eu or Yb, the gap in r²SCAN usually opens at the 4f levels, and was 4 to 8 times too narrow in our tests on five oxides.", "With spin–orbit coupling a gap in r²SCAN is usually too narrow, so it needn't be nearer the real one than the gap without.", "r²SCAN can choose the wrong magnetic order, or give one to a crystal that really has none."], "caution": "Some of these results are doubtful; see the notes after them.", "structure": {"cell": {"a": 6.016, "b": 8.407, "c": 5.834}, "sites": [["La", "4c", 0.0491, 0.25, 0.4845], ["Yb", "4a", 0, 0, 0], ["O", "4c", 0.4452, 0.25, 0.6224], ["O", "8d", 0.1975, 0.5658, 0.6967]], "relaxed_in": "r²SCAN", "starting_structure": "a calculated one from the Materials Project"}, "values": {"conductivity_W_per_m_K": 2.9, "conductivity_by_axis_W_per_m_K": {"a": 3.0, "b": 2.9, "c": 2.9}, "isotopically_pure_conductivity_W_per_m_K": 2.9, "conductivity_in_100_nm_grains_W_per_m_K": 2.0, "conductivity_by_axis_within_one_100_nm_grain_W_per_m_K": {"a": 2.0, "b": 2.0, "c": 2.1}, "frequency_below_which_heat_is_carried_in_100_nm_grains_cm-1": {"50%": 56, "90%": 237}, "percent_of_heat_by_the_lowest_three_branches_in_100_nm_grains": 62, "lattice_thermal_diffusivity_mm2_per_s": 1.2, "isochoric_heat_capacity_MJ_per_m3_K": 2.39, "heat_carriers": {"median_free_path_nm": 46, "median_speed_km_per_s": 2.7, "median_lifetime_ps": 15, "percent_of_heat_capacity_that_carries_half_the_heat": 0.31}, "frequency_below_which_heat_is_carried_cm-1": {"50%": 45, "90%": 163}, "percent_of_heat_by_frequency_cm-1": {"0 to 50": 55, "50 to 100": 27, "100 to 150": 8, "150 to 200": 3, "200 to 250": 2, "250 to 300": 2, "over 300": 4}, "percent_of_heat_by_branch": {"1": 22, "2": 24, "3": 29, "4": 1, "5": 1, "6": 1, "7 to 60": 22}, "modes_that_carry_the_most_heat": [{"branch": 3, "at": "q = (1/7, 0, 0)", "equivalent_wavevectors": 2, "frequency_cm-1": 44, "speed_km_per_s": 5.3, "lifetime_ps": 32, "percent_of_heat": 6.5}, {"branch": 3, "at": "q = (1/7, 1/5, 0)", "equivalent_wavevectors": 4, "frequency_cm-1": 60, "speed_km_per_s": 5.0, "lifetime_ps": 17, "percent_of_heat": 5.1}, {"branch": 1, "at": "q = (0, 0, 1/9)", "equivalent_wavevectors": 2, "frequency_cm-1": 18, "speed_km_per_s": 2.8, "lifetime_ps": 110, "percent_of_heat": 4.7}, {"branch": 3, "at": "q = (0, 1/5, 1/9)", "equivalent_wavevectors": 4, "frequency_cm-1": 53, "speed_km_per_s": 4.9, "lifetime_ps": 16, "percent_of_heat": 4.3}, {"branch": 1, "at": "q = (0, 1/5, 0)", "equivalent_wavevectors": 2, "frequency_cm-1": 22, "speed_km_per_s": 2.8, "lifetime_ps": 71, "percent_of_heat": 4.0}, {"branch": 3, "at": "q = (0, 1/5, 0)", "equivalent_wavevectors": 2, "frequency_cm-1": 38, "speed_km_per_s": 4.6, "lifetime_ps": 25, "percent_of_heat": 3.8}, {"branch": 3, "at": "q = (0, 0, 1/9)", "equivalent_wavevectors": 2, "frequency_cm-1": 35, "speed_km_per_s": 5.5, "lifetime_ps": 22, "percent_of_heat": 3.4}, {"branch": 2, "at": "q = (1/7, 1/5, 1/9)", "equivalent_wavevectors": 8, "frequency_cm-1": 37, "speed_km_per_s": 2.7, "lifetime_ps": 23, "percent_of_heat": 3.3}], "heat_capacity_weighted_anharmonic_linewidth_percent_of_frequency": 4.3, "cubic_forces_at_classical_thermal_displacements_percent_of_harmonic": 15, "four_phonon_percent_of_heat_carrying_phonons_scattering": 14, "tunnelling_percent_of_conductivity": 15}, "ground_state": {"method": "r²SCAN", "program": "dft", "energy_above_hull_meV_per_atom": 0, "magnetic_order": "ferromagnetic", "kind_of_order_is_decided_in_this_method": false}, "notes_on_the_results": {"notes": ["The conductivity would be 16% higher without four-phonon scattering, and unchanged in the relaxation-time approximation.", "Our own correction for the longest sound waves, which phono3py's mesh samples poorly, gives 18% of the conductivity.", "The grains' walls are taken to scatter every phonon. The conductivity in grains includes 0.45 W/(m K) of tunnelling, which was calculated again with the walls' scattering added to the modes' widths. The values by axis within one grain include tunnelling.", "Tunnelling isn't calculated again for the mean values without four-phonon scattering and with one isotope of each element, but is held at 0.44 W/(m K).", "By the fitted force constants, the lowest optical mode at Γ is 75 cm⁻¹, with 44% of its kinetic energy on Yb, 33% on La and 22% on O (22% on O2); and the lowest mode of the waves that double the cell, at q = (1/2, 0, 1/2), is 42 cm⁻¹, moving the atoms mostly along b, with 56% of its kinetic energy on La, 25% on Yb and 20% on O (19% on O2). A mode can be low because its atoms are heavy, so these shares needn't show which atom is held most loosely.", "At 300 K its phonons are strongly damped. Heat then also shifts their frequencies, which is left out, and can change the value by a third or more.", "The fitted force constants give no imaginary phonon.", "Its harmonic spectrum, by frozen waves, isn't settled, since shifts of the atoms by about 0.003 Å changed the energy or the moments by more than harmonic forces allow. So its stability isn't known, and the same may have spoilt the numbers here.", "The remaining notes are on the crystal's structure and ground state.", "The magnetic order is undecided, since the lowest states are too close to rank with confidence.", "The gap depends on the order: in r²SCAN and on the same k-points, another state, with opposed spins and no net moment, has a gap that is 0.10 eV wider."]}, "run_times": {"this_property": ["Drawing of randomly displaced supercells: 2 s on 4 vCPUs (AMD EPYC).", "r²SCAN single point, 74 runs (spin-polarised): from 29 s (60 atoms, 6 k-points) to 4.3 min (100 atoms, 4 k-points) on 16 vCPUs, summing to 2.0 h.", "PBEsol+U single point, 4 runs (20 atoms, spin-polarised): from 18 s (24 k-points, light settings) to 1.7 min (36 k-points) on 4 vCPUs (AMD EPYC), summing to 3.4 min.", "PBEsol+U single point (20 atoms, 150 k-points, spin-polarised): 41 s on 16 vCPUs (AMD EPYC).", "PBEsol+U search for the lowest filling of the orbitals, 2 runs (20 atoms, 8 k-points, spin-polarised, light settings): 20 s to 3.5 min each on 4 vCPUs (AMD EPYC).", "PBEsol+U relaxation (20 atoms, 36 k-points, spin-polarised, 7 steps): 97 s on 16 vCPUs (AMD EPYC).", "PBEsol+U single point with band energies, 2 runs (20 atoms, 150 k-points, spin-polarised): 57 s (bands at 11 k-points) and 67 s (bands at 72 k-points) on 16 vCPUs (AMD EPYC).", "PBEsol+U DFPT permittivity and Born charges with their ground state (20 atoms, 72 k-points, spin-polarised): 5.8 min on 16 vCPUs (AMD EPYC).", "phono3py and FourPhonon, phonon Boltzmann transport with three-phonon scattering and randomly sampled four-phonon processes, after a fit of force constants to given forces (20 atoms, 315 three-phonon q-points): 4.8 min on 16 vCPUs (AMD EPYC).", "Together these used 36 vCPU-hours."]}}